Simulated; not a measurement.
{"series": "Core levels of the products of the adsorption of SiH3Cl on bare silicides and aluminides", "what_changes": "the compound", "about": "These values are gathered from the members' own records, and the series may have further members that aren't given here. A pair of members is compared in the methods that have both. The methods disagree on it if two put it in opposite orders, each by more than any stated margin, and it's otherwise too close to tell if one is within that margin. Signs are counted likewise. A percentage is null where the mean size is within the margin. Agreement between methods doesn't show that they're right.", "quantities": [{"quantity": "Si 2p3/2 binding energy from the Fermi level, in eV", "methods_and_checks": ["Plane-wave PAW DFT in VASP 6.6.1, as the difference of total energies with and without a core hole, corrected on a surface for the hole's periodic images. Each functional takes the same structure, which r²SCAN+rVV10 in our DFT code relaxed, mostly from a learned potential's proposal. Each element's binding energies are tied to one measured line, so the functionals' agreement on their size shows little, and it's their changes between members that test them. The runs have a frozen core, and on our test molecules r²SCAN's 2p shifts of Al, Si, P and S were on average 6 to 7% larger than all-electron PySCF's, by up to 0.6 eV, and some metals' were off by as large a share or more. A small shift whose initial- and final-state parts nearly cancel can be off by a larger one. A member with unlike atoms of an element gives the sort that its note names. Unless the quantity names an element, that atom can be of another element from one member to the next, as the one that binds comes first. Outside metals each face has its own zero, its vacuum level, so a change of binding energy between faces includes that of their potentials, and spectra wouldn't show it as it stands. Members can differ in their site and coverage, and their own records have the known errors."], "members": [{"member": "bare C54-TiSi₂(001)", "note": "2p3/2 of Si in SiH3, bonded to 3 H, and to 2 Si and 2 Ti of the surface; its sort is unchecked against measurements", "r²SCAN": 99.99, "RPBE": 100.01, "PBEsol": 100.05}, {"member": "bare CoSi₂(111), ending in a Si–Co–Si trilayer", "note": "2p3/2 of Si in SiH3, bonded to 3 H, and to Co and Si of the surface; its sort is unchecked against measurements", "r²SCAN": 99.93, "RPBE": 99.97, "PBEsol": 99.98}, {"member": "bare NiSi(010), in the setting Pnma, whose b is the shortest axis", "note": "2p3/2 of Si in SiH3, bonded to 3 H, and to 2 Ni and Si of the surface; its sort is unchecked against measurements", "r²SCAN": 100.11, "RPBE": 100.12, "PBEsol": 100.15}, {"member": "bare NiAl(110)", "note": "2p3/2 of Si in SiH3, bonded to 3 H, and to 2 Ni of the surface; its sort is unchecked against measurements", "r²SCAN": 99.67, "RPBE": 99.72, "PBEsol": 99.74}, {"member": "bare RuAl(110)", "note": "2p3/2 of Si in SiH, bonded to H, and to 2 Ru of the surface; its sort is unchecked against measurements", "r²SCAN": 99.16, "RPBE": 99.24, "PBEsol": 99.34}], "agreement": {"margin": 0.1, "all methods": {"on_each_member's_sign": {"agree": 5, "disagree": 0}, "on_each_pair's_order": {"agree": 8, "disagree": 0, "too_close_to_tell": 2}}, "RPBE against r²SCAN": {"on_each_member's_sign": {"agree": 5, "disagree": 0}, "on_each_pair's_order": {"agree": 9, "disagree": 0, "too_close_to_tell": 1}, "mean_difference": 0.04, "mean_absolute_difference_as_percent_of_the_mean_size": 0.0, "mean_absolute_difference_in_changes_between_members_as_percent_of_their_mean_size": 7.7}, "PBEsol against r²SCAN": {"on_each_member's_sign": {"agree": 5, "disagree": 0}, "on_each_pair's_order": {"agree": 8, "disagree": 0, "too_close_to_tell": 2}, "mean_difference": 0.08, "mean_absolute_difference_as_percent_of_the_mean_size": 0.1, "mean_absolute_difference_in_changes_between_members_as_percent_of_their_mean_size": 13.5}}}, {"quantity": "shift from free SiH3Cl's Si bonded to 3 H and Cl, in eV", "methods_and_checks": ["Plane-wave PAW DFT in VASP 6.6.1, as the difference of total energies with and without a core hole, corrected on a surface for the hole's periodic images. Each functional takes the same structure, which r²SCAN+rVV10 in our DFT code relaxed, mostly from a learned potential's proposal. Each element's binding energies are tied to one measured line, so the functionals' agreement on their size shows little, and it's their changes between members that test them. The runs have a frozen core, and on our test molecules r²SCAN's 2p shifts of Al, Si, P and S were on average 6 to 7% larger than all-electron PySCF's, by up to 0.6 eV, and some metals' were off by as large a share or more. A small shift whose initial- and final-state parts nearly cancel can be off by a larger one. A member with unlike atoms of an element gives the sort that its note names. Unless the quantity names an element, that atom can be of another element from one member to the next, as the one that binds comes first. Outside metals each face has its own zero, its vacuum level, so a change of binding energy between faces includes that of their potentials, and spectra wouldn't show it as it stands. Members can differ in their site and coverage, and their own records have the known errors."], "members": [{"member": "bare C54-TiSi₂(001)", "note": "2p3/2 of Si in SiH3, bonded to 3 H, and to 2 Si and 2 Ti of the surface; counted from free SiH3Cl's Si bonded to 3 H and Cl; its sort is unchecked against measurements", "r²SCAN": -4.3, "RPBE": -4.29, "PBEsol": -4.1}, {"member": "bare CoSi₂(111), ending in a Si–Co–Si trilayer", "note": "2p3/2 of Si in SiH3, bonded to 3 H, and to Co and Si of the surface; counted from free SiH3Cl's Si bonded to 3 H and Cl; its sort is unchecked against measurements", "r²SCAN": -2.83, "RPBE": -2.94, "PBEsol": -2.81}, {"member": "bare NiSi(010), in the setting Pnma, whose b is the shortest axis", "note": "2p3/2 of Si in SiH3, bonded to 3 H, and to 2 Ni and Si of the surface; counted from free SiH3Cl's Si bonded to 3 H and Cl; its sort is unchecked against measurements", "r²SCAN": -3.22, "RPBE": -3.31, "PBEsol": -3.11}, {"member": "bare NiAl(110)", "note": "2p3/2 of Si in SiH3, bonded to 3 H, and to 2 Ni of the surface; counted from free SiH3Cl's Si bonded to 3 H and Cl; its sort is unchecked against measurements", "r²SCAN": -3.55, "RPBE": -3.63, "PBEsol": -3.45}, {"member": "bare RuAl(110)", "note": "2p3/2 of Si in SiH, bonded to H, and to 2 Ru of the surface; counted from free SiH3Cl's Si bonded to 3 H and Cl; its sort is unchecked against measurements", "r²SCAN": -4.14, "RPBE": -4.15, "PBEsol": -3.86}], "agreement": {"margin": 0.1, "all methods": {"on_each_member's_sign": {"agree": 5, "disagree": 0}, "on_each_pair's_order": {"agree": 10, "disagree": 0}}, "RPBE against r²SCAN": {"on_each_member's_sign": {"agree": 5, "disagree": 0}, "on_each_pair's_order": {"agree": 10, "disagree": 0}, "mean_difference": -0.056, "mean_absolute_difference_as_percent_of_the_mean_size": 1.7, "mean_absolute_difference_in_changes_between_members_as_percent_of_their_mean_size": 8.3}, "PBEsol against r²SCAN": {"on_each_member's_sign": {"agree": 5, "disagree": 0}, "on_each_pair's_order": {"agree": 10, "disagree": 0}, "mean_difference": 0.142, "mean_absolute_difference_as_percent_of_the_mean_size": 3.9, "mean_absolute_difference_in_changes_between_members_as_percent_of_their_mean_size": 16.1}}}, {"quantity": "Cl 2p3/2 binding energy from the Fermi level, in eV", "methods_and_checks": ["Plane-wave PAW DFT in VASP 6.6.1, as the difference of total energies with and without a core hole, corrected on a surface for the hole's periodic images. Each functional takes the same structure, which r²SCAN+rVV10 in our DFT code relaxed, mostly from a learned potential's proposal. Each element's binding energies are tied to one measured line, so the functionals' agreement on their size shows little, and it's their changes between members that test them. The runs have a frozen core, and on our test molecules r²SCAN's 2p shifts of Al, Si, P and S were on average 6 to 7% larger than all-electron PySCF's, by up to 0.6 eV, and some metals' were off by as large a share or more. A small shift whose initial- and final-state parts nearly cancel can be off by a larger one. A member with unlike atoms of an element gives the sort that its note names. Unless the quantity names an element, that atom can be of another element from one member to the next, as the one that binds comes first. Outside metals each face has its own zero, its vacuum level, so a change of binding energy between faces includes that of their potentials, and spectra wouldn't show it as it stands. Members can differ in their site and coverage, and their own records have the known errors."], "members": [{"member": "bare C54-TiSi₂(001)", "note": "2p3/2 of Cl, bonded to Ti of the surface; its sort is unchecked against measurements", "r²SCAN": 198.01, "RPBE": 198.04, "PBEsol": 198.08}, {"member": "bare CoSi₂(111), ending in a Si–Co–Si trilayer", "note": "2p3/2 of Cl, bonded to Si and Co of the surface; its sort is unchecked against measurements", "r²SCAN": 198.8, "RPBE": 198.83, "PBEsol": 198.88}, {"member": "bare NiSi(010), in the setting Pnma, whose b is the shortest axis", "note": "2p3/2 of Cl, bonded to Si of the surface; its sort is unchecked against measurements", "r²SCAN": 198.76, "RPBE": 198.75, "PBEsol": 198.78}, {"member": "bare NiAl(110)", "note": "2p3/2 of Cl, bonded to Ni and 2 Al of the surface; its sort is unchecked against measurements", "r²SCAN": 198.75, "RPBE": 198.77, "PBEsol": 198.79}, {"member": "bare RuAl(110)", "note": "2p3/2 of Cl, bonded to Al and 2 Ru of the surface; its sort is unchecked against measurements", "r²SCAN": 198.86, "RPBE": 198.92, "PBEsol": 198.98}], "agreement": {"margin": 0.1, "all methods": {"on_each_member's_sign": {"agree": 5, "disagree": 0}, "on_each_pair's_order": {"agree": 5, "disagree": 0, "too_close_to_tell": 5}}, "RPBE against r²SCAN": {"on_each_member's_sign": {"agree": 5, "disagree": 0}, "on_each_pair's_order": {"agree": 5, "disagree": 0, "too_close_to_tell": 5}, "mean_difference": 0.026, "mean_absolute_difference_as_percent_of_the_mean_size": 0.0, "mean_absolute_difference_in_changes_between_members_as_percent_of_their_mean_size": 8.6}, "PBEsol against r²SCAN": {"on_each_member's_sign": {"agree": 5, "disagree": 0}, "on_each_pair's_order": {"agree": 5, "disagree": 0, "too_close_to_tell": 5}, "mean_difference": 0.066, "mean_absolute_difference_as_percent_of_the_mean_size": 0.0, "mean_absolute_difference_in_changes_between_members_as_percent_of_their_mean_size": 13.7}}}, {"quantity": "shift from free SiH3Cl's Cl bonded to Si, in eV", "methods_and_checks": ["Plane-wave PAW DFT in VASP 6.6.1, as the difference of total energies with and without a core hole, corrected on a surface for the hole's periodic images. Each functional takes the same structure, which r²SCAN+rVV10 in our DFT code relaxed, mostly from a learned potential's proposal. Each element's binding energies are tied to one measured line, so the functionals' agreement on their size shows little, and it's their changes between members that test them. The runs have a frozen core, and on our test molecules r²SCAN's 2p shifts of Al, Si, P and S were on average 6 to 7% larger than all-electron PySCF's, by up to 0.6 eV, and some metals' were off by as large a share or more. A small shift whose initial- and final-state parts nearly cancel can be off by a larger one. A member with unlike atoms of an element gives the sort that its note names. Unless the quantity names an element, that atom can be of another element from one member to the next, as the one that binds comes first. Outside metals each face has its own zero, its vacuum level, so a change of binding energy between faces includes that of their potentials, and spectra wouldn't show it as it stands. Members can differ in their site and coverage, and their own records have the known errors."], "members": [{"member": "bare C54-TiSi₂(001)", "note": "2p3/2 of Cl, bonded to Ti of the surface; counted from free SiH3Cl's Cl bonded to Si; its sort is unchecked against measurements", "r²SCAN": -4.49, "RPBE": -4.52, "PBEsol": -4.35}, {"member": "bare CoSi₂(111), ending in a Si–Co–Si trilayer", "note": "2p3/2 of Cl, bonded to Si and Co of the surface; counted from free SiH3Cl's Cl bonded to Si; its sort is unchecked against measurements", "r²SCAN": -2.17, "RPBE": -2.33, "PBEsol": -2.19}, {"member": "bare NiSi(010), in the setting Pnma, whose b is the shortest axis", "note": "2p3/2 of Cl, bonded to Si of the surface; counted from free SiH3Cl's Cl bonded to Si; its sort is unchecked against measurements", "r²SCAN": -2.78, "RPBE": -2.93, "PBEsol": -2.77}, {"member": "bare NiAl(110)", "note": "2p3/2 of Cl, bonded to Ni and 2 Al of the surface; counted from free SiH3Cl's Cl bonded to Si; its sort is unchecked against measurements", "r²SCAN": -2.69, "RPBE": -2.83, "PBEsol": -2.68}, {"member": "bare RuAl(110)", "note": "2p3/2 of Cl, bonded to Al and 2 Ru of the surface; counted from free SiH3Cl's Cl bonded to Si; its sort is unchecked against measurements", "r²SCAN": -2.66, "RPBE": -2.72, "PBEsol": -2.5}], "agreement": {"margin": 0.1, "all methods": {"on_each_member's_sign": {"agree": 5, "disagree": 0}, "on_each_pair's_order": {"agree": 8, "disagree": 0, "too_close_to_tell": 2}}, "RPBE against r²SCAN": {"on_each_member's_sign": {"agree": 5, "disagree": 0}, "on_each_pair's_order": {"agree": 8, "disagree": 0, "too_close_to_tell": 2}, "mean_difference": -0.108, "mean_absolute_difference_as_percent_of_the_mean_size": 3.7, "mean_absolute_difference_in_changes_between_members_as_percent_of_their_mean_size": 7.4}, "PBEsol against r²SCAN": {"on_each_member's_sign": {"agree": 5, "disagree": 0}, "on_each_pair's_order": {"agree": 8, "disagree": 0, "too_close_to_tell": 2}, "mean_difference": 0.06, "mean_absolute_difference_as_percent_of_the_mean_size": 2.3, "mean_absolute_difference_in_changes_between_members_as_percent_of_their_mean_size": 10.3}}}, {"quantity": "shift from the substrate's own line, of a surface atom that the species has changed, in eV", "methods_and_checks": ["Plane-wave PAW DFT in VASP 6.6.1, as the difference of total energies with and without a core hole, corrected on a surface for the hole's periodic images. Each functional takes the same structure, which r²SCAN+rVV10 in our DFT code relaxed, mostly from a learned potential's proposal. Each element's binding energies are tied to one measured line, so the functionals' agreement on their size shows little, and it's their changes between members that test them. The runs have a frozen core, and on our test molecules r²SCAN's 2p shifts of Al, Si, P and S were on average 6 to 7% larger than all-electron PySCF's, by up to 0.6 eV, and some metals' were off by as large a share or more. A small shift whose initial- and final-state parts nearly cancel can be off by a larger one. A member with unlike atoms of an element gives the sort that its note names. Unless the quantity names an element, that atom can be of another element from one member to the next, as the one that binds comes first. Outside metals each face has its own zero, its vacuum level, so a change of binding energy between faces includes that of their potentials, and spectra wouldn't show it as it stands. Members can differ in their site and coverage, and their own records have the known errors."], "members": [{"member": "bare C54-TiSi₂(001)", "note": "2p3/2 of surface Ti bonded to 8 Si, and to Cl of the species; its sort is unchecked against measurements", "r²SCAN": 0.84, "RPBE": 0.78, "PBEsol": 0.78}, {"member": "bare CoSi₂(111), ending in a Si–Co–Si trilayer", "note": "2p3/2 of surface Si bonded to 3 Co and 3 Si, and to Cl of the species; its sort is unchecked against measurements", "r²SCAN": 0.24, "RPBE": 0.2, "PBEsol": 0.21}, {"member": "bare NiSi(010), in the setting Pnma, whose b is the shortest axis", "note": "2p3/2 of surface Ni bonded to H and 5 Si, and to Si of the species; its sort is unchecked against measurements", "r²SCAN": -0.56, "RPBE": -0.53, "PBEsol": -0.5}, {"member": "bare NiAl(110)", "note": "2p3/2 of surface Ni bonded to 6 Al and 4 Ni, and to Si of the species; its sort is unchecked against measurements", "r²SCAN": 0.3, "RPBE": 0.26, "PBEsol": 0.24}, {"member": "bare RuAl(110)", "note": "3d5/2 of surface Ru bonded to H, 6 Al and 4 Ru, and to Si of the species; its sort is unchecked against measurements", "r²SCAN": 0.38, "RPBE": 0.36, "PBEsol": 0.33}], "agreement": {"margin": 0.1, "all methods": {"on_each_member's_sign": {"agree": 5, "disagree": 0}, "on_each_pair's_order": {"agree": 8, "disagree": 0, "too_close_to_tell": 2}}, "RPBE against r²SCAN": {"on_each_member's_sign": {"agree": 5, "disagree": 0}, "on_each_pair's_order": {"agree": 8, "disagree": 0, "too_close_to_tell": 2}, "mean_difference": -0.026, "mean_absolute_difference_as_percent_of_the_mean_size": 8.2, "mean_absolute_difference_in_changes_between_members_as_percent_of_their_mean_size": 6.8}, "PBEsol against r²SCAN": {"on_each_member's_sign": {"agree": 5, "disagree": 0}, "on_each_pair's_order": {"agree": 8, "disagree": 0, "too_close_to_tell": 2}, "mean_difference": -0.028, "mean_absolute_difference_as_percent_of_the_mean_size": 11.2, "mean_absolute_difference_in_changes_between_members_as_percent_of_their_mean_size": 9.2}}}]}